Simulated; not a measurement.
{"material": "amorphous Zn₄₈Ge₃₀Ga₂₂ oxide", "nominal_atomic_percent": {"Ga": 9.13, "Ge": 12.45, "O": 58.51, "Zn": 19.92}, "how_its_cells_were_made": "The learned potential PET-MAD-S 1.6 cooled 6 melts of about 100 atoms (starting temperature 3300 to 3600 K) at 73 to 80 K/ps, with its pressure corrected to DFT's, to 45% of their starting temperature, and then to 300 K in a few ps. VASP, in r²SCAN+rVV10 without spin, then relaxed each glass's atoms and volume at 0 K. Springs kept the hot anions from pairing. So fast a quench leaves more disorder than a real glass has, and the composition may really crystallise or unmix.", "cells": 6, "density": {"method": "The volume that VASP's r²SCAN+rVV10 gave after the learned potential's quench.", "known_error": "It was 4% from the measured density (root mean square) in 45 oxide glasses and dense films.", "g_per_cm3": 5.03}, "thermal_conductivity": {"method": "Calculated by the harmonic theory of Allen and Feldman, in r²SCAN+rVV10 without spin, by our plane-wave PAW DFT code. That relaxed each cell's atoms again at its volume, to 0.003 eV/Å, and found its force constants by perturbation theory, at 500 eV and Γ. They were interpolated to 4×4×4 wavevectors, with the long-ranged forces of the Born charges. A mode's diffusivity sums its couplings to the others by the heat flux, and we gave that sum's delta function a Gaussian's standard deviation of 1 meV, which is four spacings of the lower half of the modes. The modes have Bose–Einstein statistics, and the structure is frozen at every temperature. Anharmonicity, the long free paths of sound waves, any electrons' heat and a film's interfaces are left out.", "known_error": "It usually reads low, and it failed its check on films. For about 55 bulk oxide glasses at room temperature, it gave a median 0.8 of the measured value, and 0.65 to 1.1 for eight in ten. About a quarter of those were measured as diffusivities, which we multiplied by our own heat capacities. For 19 oxide and nitride films the median was 0.8 too, but that range was 0.5 to 1.6, and it predicted the changes between one laboratory's films no better than assuming none. In–Zn and In–Ga–Zn oxides read 0.45 to 0.75, and no oxide of Hf or Zr could be checked. Other temperatures are nearly unchecked, and the cold values can be much lower still, as Si₃N₄'s was at 100 K.", "numerical_tests": "In tests on three to fourteen oxide cells each, other k-points, a higher cutoff or HSE06 moved the value at 300 K by under 2%. Twice the atoms moved Al₂O₃'s by 2%, and SiO₂'s by −1 ± 8%. VASP's force constants, with our own sum, agreed within 3% in two cells.", "at_300_k_w_per_m_k": 0.72, "its_standard_error_over_the_cells": 0.02, "by_cell_at_300_k_w_per_m_k": {"1": 0.681, "2": 0.687, "3": 0.758, "4": 0.694, "5": 0.72, "6": 0.78}, "thermal_diffusivity_at_300_k_mm2_per_s": 0.289, "by_temperature_w_per_m_k": {"100 K": 0.431, "150 K": 0.552, "200 K": 0.63, "250 K": 0.683, "300 K": 0.72, "400 K": 0.766, "500 K": 0.792, "600 K": 0.808}}, "minimum_thermal_conductivity": {"method": "Cahill and Pohl's formula, for comparison, with the speeds of sound from Voigt's averages of VASP's r²SCAN+rVV10 elastic constants. For those a learned potential proposed how the ions follow a strain.", "known_error": "For about 75 oxides and nitrides, the value at 300 K was a median 1.0 times the measured one, and 0.7 to 1.6 for eight in ten. Such cells' Young's moduli average about a fifth under the measured ones, so the speeds are probably a tenth low.", "longitudinal_and_transverse_speeds_km_per_s": [4.88, 2.55], "at_300_k_w_per_m_k": 0.93, "at_high_temperature_w_per_m_k": 1.0}, "thermodynamics": {"method": "Our harmonic sums over the same r²SCAN+rVV10 modes of our DFT code, at constant volume.", "known_error": "They weren't checked against measurements. They leave out anharmonicity, expansion, the glass transition and the configurational entropy.", "heat_capacity_j_per_g_k": {"100 K": 0.224, "150 K": 0.322, "200 K": 0.396, "250 K": 0.453, "300 K": 0.496, "400 K": 0.552, "500 K": 0.585, "600 K": 0.606}, "vibrational_entropy_at_300_k_j_per_k_and_mole_of_atoms": 20.9, "zero_point_energy_mev_per_atom": 68.6}, "vibrations": {"method": "Our sums over the same harmonic r²SCAN+rVV10 modes and Allen–Feldman diffusivities of our DFT code, with the cells pooled. A participation ratio is 1 where all atoms share a mode's energy equally.", "known_error": "They weren't checked against measurements. In four cells of various glasses, VASP's wavenumbers agreed within about 5 cm⁻¹ (root mean square). So small a cell describes the lowest band poorly, and overstates a localised mode's participation ratio.", "columns": ["per cent of the modes", "their mean diffusivity in mm²/s", "per cent of the conductivity at 300 K", "their mean participation ratio at Γ", "per cent of the infrared intensity at Γ, by the Born charges of every cell"], "by_wavenumber_per_cm": {"0 to 50": [1.8, 0.816, 6.7, 0.23, 0.2], "50 to 100": [8.9, 0.462, 18.7, 0.3, 1.0], "100 to 150": [11.4, 0.392, 20.0, 0.35, 2.1], "150 to 200": [10.0, 0.347, 15.0, 0.41, 3.1], "200 to 250": [8.9, 0.295, 10.9, 0.43, 5.0], "250 to 300": [7.6, 0.243, 7.4, 0.4, 5.3], "300 to 350": [6.9, 0.203, 5.3, 0.37, 5.7], "350 to 400": [5.3, 0.148, 2.8, 0.27, 6.1], "400 to 450": [4.1, 0.146, 2.0, 0.19, 8.5], "450 to 500": [4.9, 0.158, 2.4, 0.19, 9.4], "500 to 550": [5.4, 0.179, 2.7, 0.2, 10.9], "550 to 600": [4.2, 0.16, 1.7, 0.16, 7.5], "600 to 650": [3.7, 0.133, 1.1, 0.12, 5.7], "650 to 700": [3.2, 0.118, 0.8, 0.12, 7.2], "700 to 750": [3.8, 0.126, 0.9, 0.12, 7.4], "750 to 800": [4.8, 0.136, 1.1, 0.14, 8.3], "800 to 850": [3.2, 0.098, 0.5, 0.08, 3.6], "850 to 900": [1.5, 0.051, 0.1, 0.04, 2.2], "900 to 950": [0.4, 0.03, 0.0, 0.03, 0.4], "950 to 1000": [0.1, 0.023, 0.0, 0.01, 0.3]}}, "dielectric_response": {"method": "Perturbation theory in r²SCAN+rVV10 by our DFT code, on a shifted 2×2×2 mesh, with the ions' part from the harmonic modes at Γ. One soft mode can dominate that part in a cell, so these are medians over every cell.", "known_error": "These weren't themselves checked against measurements. In 356 oxide cells both constants were a median 2% above those of a method in VASP, whose static constant erred by about 25% against measured oxides. That one was 1.6 to 1.8 times too high for five of nine films with much La or Zr, and only 0.4 to 0.6 of the four highest measured constants, those of Nb₂O₅, SrTa₂O₆, LaLuO₃ and a bismuth borate.", "electronic_dielectric_constant": 3.54, "static_dielectric_constant": 11.1, "mean_born_charges_e": {"Ga": 2.89, "Ge": 3.33, "O": -1.9, "Zn": 2.14}}, "run_times": ["r²SCAN+rVV10 relaxation, perturbation theory with a field and Allen–Feldman sums in our DFT code, 6 runs (99 to 101 atoms): 446 to 692 s each on 16 vCPUs (AMD EPYC)."]}